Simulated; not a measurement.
{"material": "amorphous Ga₂Sr₂O₅ on Si", "family": "amorphous insulators on silicon, germanium and other cubic channels", "design": {"channel": "Si", "host": "Ga", "guest": "Sr", "share": 0.5, "nitrogen": 0}, "what": "one cell of amorphous Ga₂Sr₂O₅", "formula": "Ga24Sr24O60", "method": "Quenched from the melt with the learned potential PET-MAD, which also gave the vibrations, and relaxed with its cell in r²SCAN (our DFT code). The gap with vibrations is from one snapshot, so its difference from the gap at rest is noisy. A gap is at Γ. It passes over one filled level for every 20 anions, and up to as many empty ones that are spread over fewer than ten atoms. The optical permittivity is from r²SCAN in VASP.", "check_against_measurements": {"summary": "This method failed its check, against internal photoemission from one group on 12 channels and photoemission from seven groups on silicon. Between channels, a change in the insulator's conduction edge over the channel's valence edge was 0.68 eV off (root mean square), where 0.5 was allowed and predicting no change gives 0.70. A change of insulator was 0.69 eV off for electrons, against 0.64, and 0.87 for holes, against 0.92. Without silica, both were about twice as far off as predicting no change. Against internal photoemission, the conduction edges of insulators other than silica lay 0.5 eV too low on silicon, on average, and 0.5 eV too high on germanium. Barriers for holes were 0.7 eV too high on average, and Al₂O₃'s and HfO₂'s on silicon 0.9 to 2.3 eV too high. Nine of the alloy channels weren't compared, SiGe among them. The channel's gap, which the barrier for electrons subtracts, is unchecked, as are the density, the permittivity and the bonds.", "properties": {}}, "caveats": ["By our own rule, a cell is partly crystallised if its cations' strongest Bragg peak is over half a perfect crystal's. Glassy ones have 0.15 to 0.4 of it, and some lie between.", "The hybrid's gaps of these glasses can miss those of real films by about 2 eV either way. Silica's is 9.9 eV against a measured 8.9 (Afanas'ev and Stesmans, 2000)."], "quench_ps": 13.8, "partly_crystallised": false, "density_g_cm3": 4.557, "optical_permittivity_zz": 3.154, "gap_ev": {"r2scan": 2.877, "hse06": 3.911, "dielectric_dependent_pbe0": 5.26, "dielectric_dependent_pbe0_with_vibrations": 5.142}, "cations": {"Ga": {"anions_around": 4.083, "median_bond_angstrom": 1.854}, "Sr": {"anions_around": 6.333, "median_bond_angstrom": 2.584}}, "largest_force_left_ev_angstrom": 0.058, "structure_from_learned_potential": {"lattice_angstrom": [[12.052, 0.0, 0.0], [0.0, 12.052, 0.0], [0.0, 0.0, 12.052]], "sites_fractional": [["O", 0.0335, 0.7144, 0.9152], ["O", 0.6635, 0.8351, 0.9517], ["O", 0.1046, 0.4435, 0.8804], ["Sr", 0.8802, 0.8128, 0.0075], ["O", 0.5129, 0.2447, 0.7201], ["O", 0.5933, 0.0802, 0.0086], ["Sr", 0.6654, 0.7689, 0.5629], ["Sr", 0.5161, 0.9927, 0.8442], ["Ga", 0.1319, 0.1477, 0.21], ["O", 0.1283, 0.2098, 0.3495], ["Ga", 0.452, 0.7831, 0.3905], ["O", 0.4766, 0.331, 0.1927], ["O", 0.1643, 0.6402, 0.2498], ["Sr", 0.9096, 0.4224, 0.8326], ["Sr", 0.46, 0.0301, 0.5108], ["O", 0.7584, 0.7531, 0.3423], ["Ga", 0.4085, 0.2442, 0.8298], ["Sr", 0.5829, 0.3085, 0.3636], ["O", 0.1066, 0.6925, 0.477], ["O", 0.3313, 0.7171, 0.7118], ["Ga", 0.9587, 0.0951, 0.8483], ["Ga", 0.7037, 0.7208, 0.852], ["Ga", 0.0928, 0.407, 0.5643], ["Sr", 0.9488, 0.0076, 0.5155], ["O", 0.3938, 0.4536, 0.4233], ["O", 0.0325, 0.8649, 0.699], ["Ga", 0.2925, 0.6317, 0.1707], ["O", 0.6186, 0.1425, 0.4745], ["O", 0.7998, 0.6544, 0.129], ["O", 0.411, 0.6772, 0.2647], ["Ga", 0.0779, 0.5888, 0.3688], ["O", 0.2214, 0.8585, 0.8553], ["O", 0.7814, 0.6042, 0.5718], ["O", 0.3683, 0.1148, 0.8978], ["Sr", 0.0721, 0.2907, 0.0055], ["O", 0.3131, 0.5557, 0.8723], ["Ga", 0.2202, 0.4584, 0.7902], ["O", 0.9291, 0.453, 0.0373], ["O", 0.752, 0.5848, 0.9089], ["Ga", 0.6853, 0.8828, 0.3096], ["O", 0.296, 0.719, 0.0467], ["O", 0.2081, 0.4812, 0.6397], ["O", 0.9598, 0.4531, 0.6248], ["Sr", 0.745, 0.5581, 0.3807], ["Ga", 0.875, 0.8991, 0.7162], ["Ga", 0.4745, 0.5577, 0.3524], ["Ga", 0.2043, 0.1406, 0.4691], ["O", 0.1437, 0.9991, 0.184], ["O", 0.1086, 0.1445, 0.8304], ["O", 0.5914, 0.5089, 0.271], ["Sr", 0.372, 0.3174, 0.5782], ["O", 0.8317, 0.7827, 0.8001], ["Ga", 0.3692, 0.4761, 0.9941], ["Sr", 0.5187, 0.7409, 0.0709], ["O", 0.7882, 0.9888, 0.3469], ["O", 0.443, 0.8006, 0.8897], ["Sr", 0.1606, 0.8481, 0.3207], ["Sr", 0.7807, 0.2128, 0.0705], ["O", 0.2756, 0.4864, 0.1155], ["O", 0.4998, 0.5438, 0.0386], ["Sr", 0.2953, 0.6288, 0.5356], ["Sr", 0.279, 0.3466, 0.2855], ["Ga", 0.1896, 0.1898, 0.7135], ["Ga", 0.8769, 0.7095, 0.2512], ["O", 0.7449, 0.2267, 0.2711], ["O", 0.6931, 0.4099, 0.0596], ["O", 0.2796, 0.3098, 0.7677], ["O", 0.5107, 0.6588, 0.4625], ["O", 0.4382, 0.3484, 0.9411], ["Sr", 0.5995, 0.4664, 0.843], ["O", 0.6141, 0.8875, 0.1756], ["Ga", 0.7972, 0.5263, 0.0484], ["Sr", 0.7232, 0.2121, 0.6363], ["O", 0.871, 0.0513, 0.7279], ["O", 0.9747, 0.8117, 0.2075], ["Sr", 0.9354, 0.0052, 0.2071], ["O", 0.5623, 0.8851, 0.4028], ["O", 0.513, 0.8928, 0.6639], ["O", 0.1365, 0.2567, 0.5803], ["Sr", 0.2032, 0.0203, 0.9801], ["Sr", 0.9371, 0.3039, 0.3459], ["O", 0.0051, 0.963, 0.92], ["O", 0.8139, 0.002, 0.063], ["Ga", 0.6717, 0.9605, 0.0543], ["O", 0.1412, 0.0005, 0.4678], ["Sr", 0.4338, 0.181, 0.0797], ["O", 0.3262, 0.8329, 0.4507], ["O", 0.7396, 0.3826, 0.48], ["O", 0.934, 0.5812, 0.319], ["O", 0.3469, 0.1903, 0.4277], ["O", 0.7441, 0.3923, 0.725], ["Ga", 0.473, 0.7668, 0.7399], ["Ga", 0.7464, 0.1302, 0.3894], ["Sr", 0.0848, 0.582, 0.0403], ["Ga", 0.5635, 0.4401, 0.1343], ["O", 0.1088, 0.444, 0.4151], ["Ga", 0.7988, 0.457, 0.599], ["O", 0.2332, 0.2136, 0.1164], ["Sr", 0.2285, 0.8986, 0.632], ["O", 0.2809, 0.0987, 0.6323], ["O", 0.8626, 0.1736, 0.4799], ["O", 0.9031, 0.2231, 0.9057], ["Sr", 0.9571, 0.6832, 0.6158], ["Ga", 0.3046, 0.7291, 0.8852], ["O", 0.9886, 0.1993, 0.168], ["Ga", 0.0707, 0.8401, 0.8462], ["O", 0.8381, 0.8576, 0.5768], ["O", 0.5955, 0.6736, 0.7531]]}, "structure_after_r2scan": {"lattice_angstrom": [[12.297, 0.163, 0.244], [0.163, 11.758, 0.084], [0.244, 0.084, 11.943]], "sites_fractional": [["O", 0.015, 0.6999, 0.8786], ["O", 0.6518, 0.8348, 0.9364], ["O", 0.1007, 0.4442, 0.8886], ["Sr", 0.8585, 0.7905, 0.9843], ["O", 0.51, 0.2326, 0.7181], ["O", 0.593, 0.0853, 0.0027], ["Sr", 0.6939, 0.796, 0.5546], ["Sr", 0.5227, 0.9919, 0.8371], ["Ga", 0.1305, 0.1371, 0.2247], ["O", 0.1333, 0.2077, 0.3611], ["Ga", 0.4648, 0.7874, 0.3967], ["O", 0.4757, 0.3248, 0.1952], ["O", 0.1621, 0.6462, 0.2586], ["Sr", 0.9102, 0.419, 0.8426], ["Sr", 0.4708, 0.0377, 0.5182], ["O", 0.7724, 0.7699, 0.3381], ["Ga", 0.407, 0.2363, 0.8334], ["Sr", 0.5802, 0.3124, 0.3683], ["O", 0.101, 0.6923, 0.4847], ["O", 0.3386, 0.7112, 0.7036], ["Ga", 0.961, 0.0926, 0.8686], ["Ga", 0.695, 0.7188, 0.8354], ["Ga", 0.0917, 0.4033, 0.5697], ["Sr", 0.9857, 0.0612, 0.5483], ["O", 0.3925, 0.4608, 0.4255], ["O", 0.0282, 0.8802, 0.6995], ["Ga", 0.2868, 0.6338, 0.1727], ["O", 0.6275, 0.1425, 0.4723], ["O", 0.7679, 0.642, 0.1458], ["O", 0.404, 0.6788, 0.262], ["Ga", 0.0696, 0.5912, 0.3745], ["O", 0.2124, 0.846, 0.8518], ["O", 0.7959, 0.6175, 0.572], ["O", 0.3674, 0.1037, 0.9032], ["Sr", 0.0721, 0.291, 0.0214], ["O", 0.3086, 0.5524, 0.8735], ["Ga", 0.2152, 0.4573, 0.7961], ["O", 0.9253, 0.4624, 0.0484], ["O", 0.756, 0.5932, 0.9098], ["Ga", 0.6838, 0.8904, 0.2924], ["O", 0.2901, 0.7218, 0.0449], ["O", 0.2037, 0.477, 0.6433], ["O", 0.9599, 0.4515, 0.6319], ["Sr", 0.7306, 0.5689, 0.3836], ["Ga", 0.873, 0.9181, 0.7055], ["Ga", 0.4743, 0.5605, 0.3441], ["Ga", 0.2179, 0.1434, 0.476], ["O", 0.146, 0.9847, 0.1947], ["O", 0.1106, 0.1351, 0.8413], ["O", 0.5915, 0.5042, 0.2642], ["Sr", 0.3744, 0.3238, 0.5863], ["O", 0.8109, 0.791, 0.766], ["Ga", 0.3665, 0.472, 0.9963], ["Sr", 0.5112, 0.7393, 0.0652], ["O", 0.7749, 0.0091, 0.2926], ["O", 0.4376, 0.7991, 0.8806], ["Sr", 0.1751, 0.8484, 0.3439], ["Sr", 0.77, 0.2014, 0.0783], ["O", 0.2721, 0.4853, 0.1195], ["O", 0.4941, 0.5388, 0.0356], ["Sr", 0.2884, 0.6243, 0.5297], ["Sr", 0.278, 0.3467, 0.2901], ["Ga", 0.1947, 0.1858, 0.7258], ["Ga", 0.8729, 0.6977, 0.2378], ["O", 0.745, 0.2534, 0.273], ["O", 0.688, 0.4039, 0.0457], ["O", 0.2797, 0.3066, 0.7757], ["O", 0.5337, 0.6573, 0.4465], ["O", 0.4357, 0.3409, 0.9428], ["Sr", 0.6037, 0.4602, 0.8503], ["O", 0.6055, 0.8824, 0.1656], ["Ga", 0.7876, 0.5226, 0.0527], ["Sr", 0.7237, 0.2163, 0.6312], ["O", 0.8746, 0.068, 0.7475], ["O", 0.9689, 0.7718, 0.1495], ["Sr", 0.9438, 0.9785, 0.1755], ["O", 0.5673, 0.8947, 0.3977], ["O", 0.5241, 0.8883, 0.6581], ["O", 0.1311, 0.2474, 0.5931], ["Sr", 0.2079, 0.0045, 0.9877], ["Sr", 0.9298, 0.3177, 0.3358], ["O", 0.0079, 0.955, 0.9385], ["O", 0.8085, 0.9867, 0.0426], ["Ga", 0.6671, 0.9573, 0.043], ["O", 0.162, 0.0003, 0.4794], ["Sr", 0.4289, 0.1723, 0.0855], ["O", 0.3367, 0.828, 0.4599], ["O", 0.7351, 0.3929, 0.4912], ["O", 0.9321, 0.5753, 0.3202], ["O", 0.3538, 0.1989, 0.433], ["O", 0.7508, 0.393, 0.7321], ["Ga", 0.4758, 0.7593, 0.7302], ["Ga", 0.7536, 0.1348, 0.379], ["Sr", 0.076, 0.5999, 0.0429], ["Ga", 0.5616, 0.433, 0.1311], ["O", 0.1111, 0.444, 0.4201], ["Ga", 0.802, 0.4658, 0.604], ["O", 0.2312, 0.2055, 0.127], ["Sr", 0.2377, 0.8979, 0.6413], ["O", 0.2917, 0.0998, 0.6403], ["O", 0.8629, 0.179, 0.4675], ["O", 0.9116, 0.2243, 0.9308], ["Sr", 0.9659, 0.6777, 0.6437], ["Ga", 0.3064, 0.7222, 0.8804], ["O", 0.9908, 0.1846, 0.1811], ["Ga", 0.0646, 0.8391, 0.8448], ["O", 0.843, 0.9184, 0.5603], ["O", 0.5922, 0.6584, 0.7494]]}, "run_times": ["r²SCAN and HSE06 on the channel's crystal in our DFT code (8 atoms): 26 s on 16 vCPUs (Intel Xeon).", "melt, quench and vibrations of the glass with PET-MAD, 6 runs (108 atoms): 1,003 to 1,596 s each on 4 vCPUs (AMD EPYC, Intel Xeon).", "r²SCAN relaxation of the glass in our DFT code, 6 runs (108 atoms): 214 to 1,415 s each on 16 vCPUs (Intel Xeon).", "levels of the glass in our DFT code, once with HSE06 and twice with dielectric-dependent PBE0, 6 runs (108 atoms): 373 to 773 s each on 16 vCPUs (AMD EPYC, Intel Xeon).", "melt and quench of the insulator on the channel with PET-MAD, 10 runs (230 atoms): 695 to 1,423 s each on 16 vCPUs (AMD EPYC, Intel Xeon).", "r²SCAN relaxation of the stack in our DFT code, 10 runs (230 atoms): 183 to 708 s each on 16 vCPUs (AMD EPYC, Intel Xeon)."]}